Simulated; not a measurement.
{"material": "amorphous Si₉₀Zr₁₀ oxynitride with 20% N", "family": "silicate glasses and oxynitrides", "design": {"base": "Si", "second": "Zr", "second_percent": 10, "third": null, "third_percent": 0, "fourth": null, "fourth_percent": 0, "nitrogen": 20}, "nominal_atomic_percent": {"N": 12.9, "O": 51.61, "Si": 31.94, "Zr": 3.55}, "method": "The learned potential PET-MAD-S 1.6 cooled 6 melts of about 100 atoms (starting temperature 3800 to 4300 K) at 84 to 95 K/ps, with its pressure corrected to DFT's, to 45% of their starting temperature, and then to 300 K in a few ps. r²SCAN+rVV10 then relaxed each glass's atoms and volume at 0 K. Springs kept the hot anions from pairing. So fast a quench leaves more disorder than a real glass has, and the composition may really crystallise or unmix. VASP then calculated the cells in r²SCAN+rVV10 at one k-point, without spin. A cell counts as relaxed if no force is over 0.15 eV/Å. A learned potential proposes how the ions follow a strain or a field, and directions in which it slides are pinned. That can leave one cell's modulus a fifth too high. The moduli are Voigt's averages, an upper bound. Neighbours are counted within 1.32 times the cation's usual distance to its three nearest anions, and their means are over the cations. The mean bond length averages each kind of bond's median. The formation energy is from the elements' crystals and molecules, whose runs had their own cutoff and k-meshes, with no correction. The electrons' responses are plain r²SCAN's. The spectrum is of independent electrons on a finer mesh, with the empty bands raised by HSE06's shift. Tauc's line is fitted where α is 30,000 to 200,000 per cm, and no gap is given where it ends well below the cells' lowest transitions. The index is at 633 nm, from ε∞ in a finite field, with that spectrum's dispersion.", "check_against_measurements": {"summary": "Against measurements on dense films and bulk glasses of oxides and oxynitrides, this method's mean error, and its root-mean-square error in a change, were: density 1% low and 5% (45 cases); Young's modulus 18% low and 21% (29 cases); index 1% high and 3% (34 cases); dielectric constant κ 3% low and 37% (76 cases); Tauc gap 13% low and 23% (31 cases, and 1 with no value). Over amorphous materials of all sorts, they were 1% high and 2% for 50 bond lengths, and 1% high and 13% for 53 coordination numbers. No formation energy or thermal conductivity was compared.", "properties": {"density": {"bar": "met", "least_change_taken_as_resolved": "12%"}, "Young's modulus": {"bar": "missed, with an error in a change of 21% (23% among films), against a bar of 11% and 64% for predicting no change", "least_change_taken_as_resolved": "26%"}, "refractive index": {"bar": "missed, with an error in a change of 4.1% among films, against a bar of 3.5% and 19% for predicting no change", "least_change_taken_as_resolved": "7%"}, "dielectric constant κ": {"bar": "missed, with an error in a change of 37% (45% among films), against a bar of 15% and 90% for predicting no change", "least_change_taken_as_resolved": "45%"}, "Tauc gap": {"bar": "missed, with an error in a change of 23%, against a bar of 9% and 39% for predicting no change", "least_change_taken_as_resolved": "26%"}, "mean bond length": {"bar": "missed, with an error in a change of 2.7% among films, against a bar of 2% and 22% for predicting no change", "least_change_taken_as_resolved": "4%"}, "mean coordination number": {"bar": "missed, with an error in a change of 13% (15% among films), against a bar of 10% and 69% for predicting no change", "least_change_taken_as_resolved": "17%"}}}, "density_g_per_cm3": {"mean": 2.733, "standard_error": 0.069, "cells": 6}, "youngs_modulus_gpa": {"mean": 95.322, "standard_error": 7.07, "cells": 6}, "refractive_index": {"mean": 1.649, "standard_error": 0.02, "cells": 4}, "static_dielectric_constant": {"mean": 5.749, "standard_error": 0.289, "cells": 4}, "tauc_gap_ev": {"mean": 5.061, "standard_error": 0.292, "cells": 4}, "mean_coordination": {"mean": 4.117, "standard_error": 0.032, "cells": 6}, "mean_bond_length_angstrom": {"mean": 1.705, "standard_error": 0.007, "cells": 6}, "formation_energy_ev_per_atom": {"mean": -2.552, "standard_error": 0.008, "cells": 6}, "reuss_lower_bound_on_youngs_modulus_gpa": 83.951, "neighbours": {"N": {"Si": {"number": 2.654, "median_distance_angstrom": 1.724}, "Zr": {"number": 0.282, "median_distance_angstrom": 2.158}}, "O": {"Si": {"number": 1.804, "median_distance_angstrom": 1.627}, "Zr": {"number": 0.293, "median_distance_angstrom": 2.035}}, "Si": {"N": {"number": 1.078, "median_distance_angstrom": 1.724}, "O": {"number": 2.922, "median_distance_angstrom": 1.627}}, "Zr": {"N": {"number": 1.0, "median_distance_angstrom": 2.158}, "O": {"number": 4.136, "median_distance_angstrom": 2.035}}}, "spectrum": {"note": "Near and below the gap it includes the defect states that so fast a quench leaves.", "photon_energy_ev": [4.1, 4.6, 5.1, 5.6, 6.1, 6.6, 7.1, 7.6, 8.1], "epsilon_2": [0.004, 0.032, 0.064, 0.191, 0.221, 0.504, 0.719, 1.045, 1.211]}, "notes_on_the_results": {"remarks": ["HSE06's highest filled and lowest empty levels at Γ, which may be a defect's, lie 3.91, 4.29, 5.03, 4.05 eV apart in the cells. It puts the six levels on each side of the gap 1.06 eV further apart, on average, than r²SCAN does.", "Tauc's line is fitted to the cells' mean r²SCAN spectrum of independent electrons, raised by that much, where α is 30,000 to 200,000 cm⁻¹. α first reaches 10,000 cm⁻¹ at 4.70 eV and 100,000 cm⁻¹ at 6.85 eV.", "The cells' own indices are 1.596, 1.690, 1.643, 1.665, and those cells' mean density is 2.696 g/cm³."]}, "run_times": ["melt and quench on the learned potential PET-MAD-S 1.6 (with VASP's single points, to correct its pressure), 6 runs (96 to 104 atoms): 5,662 to 7,794 s each on 4 vCPUs (AMD EPYC, Intel Xeon).", "r²SCAN+rVV10 relaxation in VASP, 6 runs (96 to 104 atoms): 291 to 458 s each on 16 vCPUs (AMD EPYC, Intel Xeon).", "r²SCAN response to a field in VASP, 4 runs (96 to 104 atoms): 731 to 1,490 s each on 16 vCPUs (AMD EPYC, Intel Xeon).", "r²SCAN response to a field in VASP (again, by damped steps, as the Born charges had missed their sum rule), 2 runs (96 to 104 atoms): 2,917 to 3,213 s each on 16 vCPUs (AMD EPYC).", "r²SCAN+rVV10 force constants in VASP, 4 runs (96 to 104 atoms): 354 to 679 s each on 16 vCPUs (AMD EPYC, Intel Xeon).", "r²SCAN+rVV10 elastic constants in VASP, 6 runs (96 to 104 atoms): 730 to 1,208 s each on 16 vCPUs (AMD EPYC, Intel Xeon).", "HSE06 levels in VASP, 4 runs (96 to 104 atoms): 101 to 267 s each on 16 vCPUs (AMD EPYC, Intel Xeon).", "r²SCAN optical spectrum in VASP, 4 runs (96 to 104 atoms): 346 to 881 s each on 16 vCPUs (AMD EPYC, Intel Xeon)."]}